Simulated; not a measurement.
{"material": "amorphous SiO₂/largely crystalline HfO₂ with an oxide layer of Zr, at 10.9×10¹⁴ cations/cm²", "family": "thinner and thicker dipole layers between amorphous silica and largely crystalline hafnia", "design": {"dopant": "Zr", "codopant": null, "share": 50, "cations": 12}, "added_cations_1e14_per_cm2": {"Zr": 10.88}, "method": "Learned potentials made this structure. NEP89 quenched the two films, and PET-MAD relaxed them, and then, with every mass set to 25 u, melted the middle of the stack at 5000 K, held it at 3200 K for 4.5 ps, cooled it to 1400 K in 9 ps and then to 100 K, and relaxed it. r²SCAN at 500 eV (PAW, Γ point, dipole correction) then relaxed it for up to 12 steps, towards 0.12 eV/Å. Atoms tagged 0 stayed where the potentials put them, and those tagged 2 moved as one body. The undoped stacks' and crystalline oxides' values were calculated beforehand in the DFT code, with the same PAW files. A threshold shift is the vacuum step of a blank, which is the same stack with a layer of HfO₂, less this stack's. The blank's layer has as many cations as this one. What HSE06 adds to the blank is taken from a blank with eight. No cell was tested for whether bonds still join the silica to the hafnia.", "check_against_measurements": "At this dose the method failed its check. With La, Al and Y, mean shifts from the blank were 0.37 V off, where predicting no shift gives 0.29, though the three came out in the measured order. From the stack with no layer, which wasn't the check's zero, they were 0.20 V off. The measured values were interpolated or scaled from other doses, and the other elements and quantities are unchecked at this one. No measured shift was compared for Zr.", "limits": "There is no silicon channel, gate metal or fixed charge, and the layer was put at the interface by hand. The potentials have no explicit long-range electrostatics. PET-MAD's energies favour large dipoles more than r²SCAN's do, so it probably exaggerates differences between layers. The slab's free faces can set its gap. The melt's height is fixed by an assumed volume for each oxide, which the added thickness mostly repeats.", "note": "This is one small glass. Its step scatters from glass to glass by 0.6 to 1.2 V, depending on the layer, so only the mean of many is a prediction. A state's shares are as the DFT code divides it among the atoms, and another division would give other shares.", "zero_of_the_shifts": "The blank only adds HfO₂ to HfO₂, which should shift nothing, yet its vacuum step lies 0.41 ± 0.05 V from that of the stack with no layer, for an unknown cause. So the zero of these shifts is unsure by about that much, and those from the blank were mostly more negative than the measured ones. This layer's mean shift is negative from the blank and positive from the stack with no layer, so the calculation doesn't show which way it moves a threshold.", "threshold_shift_of_all_cells_V": {"mean": -0.118, "standard_error": 0.066, "cells": 128, "mean_from_the_stack_with_no_layer": 0.292}, "r2SCAN": {"vacuum_step_hafnia_less_silica_eV": -2.223, "slab_gap_eV": 3.576, "highest_filled_state_shares": {"O": 0.94, "Si": 0.0, "Hf": 0.02, "Zr": 0.04}, "lowest_empty_state_shares": {"O": 0.4, "Si": 0.0, "Hf": 0.6, "Zr": 0.0}, "threshold_shift_V": 1.479, "largest_force_left_eV_per_angstrom": 0.241, "dopants": {"Zr": {"effective_coordination_number": 4.92, "oxygen_bond_angstrom": 2.061, "share_of_its_oxygens_on_Si": 0.35, "share_of_its_oxygens_on_Hf": 0.47}}, "Si_O_Si_bridges": 40, "oxygens_on_one_Si": 16, "O_O_bonds": 0}, "structure_from_the_learned_potentials": {"cell_angstrom": [10.5, 10.5, 30.0], "elements": "O O O Si O Si O Si O O O Si Si O Si O Si O O Si O O O Si Si O O O Si Si O Si O Si O Si O Si O Si O O Si O Si O O O O Si O O O O O O O O O O Si O Si O Si O O O O O Si O Hf Hf O Hf O O O O O O Hf O Hf Hf O Hf O Hf O O O O O Hf Hf Hf O O Hf O Hf O O O O Hf Hf O O O Hf O O O Hf O O Hf O O O Hf O O O O O O Hf O Hf O O O Hf O O Hf O O Hf O Zr O Zr O O O O O O Zr O Zr Zr O O O O O Zr O O Zr O O O Zr O O O Zr Zr Zr O O Zr O", "tags": "111010011010001111101001000000111001010101100100101101010011110010001110222112122122121111221112111212121121212122121122212221212111212212121221111111111111111111111111111111111111", "positions_angstrom": [[2.482, 5.942, 9.686], [0.851, 6.672, 14.333], [4.645, 0.181, 9.56], [3.048, 6.274, 8.254], [5.977, 5.947, 9.741], [3.704, 4.766, 5.789], [3.866, 1.414, 7.3], [5.142, 9.578, 10.63], [9.627, 0.55, 12.036], [5.513, 8.206, 5.174], [8.476, 6.976, 16.921], [8.765, 9.824, 6.107], [5.03, 0.634, 8.116], [2.208, 0.648, 5.351], [2.788, 0.046, 11.442], [6.107, 10.277, 11.683], [5.651, 7.235, 8.835], [6.312, 8.17, 13.503], [8.44, 1.459, 9.665], [8.962, 6.721, 6.298], [9.738, 3.586, 13.831], [8.94, 5.704, 7.578], [10.147, 10.12, 5.263], [2.175, 4.921, 10.848], [7.987, 1.631, 8.094], [7.657, 6.452, 5.328], [0.04, 3.918, 8.735], [5.44, 9.821, 7.225], [5.764, 9.775, 5.618], [8.961, 4.293, 8.375], [3.789, 9.237, 11.479], [6.964, 9.497, 12.814], [0.585, 1.419, 8.846], [3.611, 1.467, 5.699], [2.461, 5.691, 5.186], [8.675, 5.783, 17.953], [8.666, 0.412, 7.297], [8.905, 1.786, 11.173], [1.766, 6.825, 7.433], [0.851, 10.307, 8.98], [6.324, 6.992, 7.372], [8.065, 4.382, 9.7], [10.299, 7.893, 14.108], [6.371, 1.542, 8.166], [6.106, 6.777, 5.766], [2.115, 0.423, 17.672], [8.414, 3.063, 7.445], [5.112, 5.533, 5.363], [2.112, 10.296, 9.97], [1.471, 6.856, 5.824], [6.002, 8.48, 9.804], [10.223, 9.511, 9.966], [4.819, 0.511, 5.023], [0.789, 5.32, 11.584], [8.879, 8.308, 6.703], [5.655, 3.557, 10.653], [3.632, 4.993, 7.41], [3.628, 3.132, 5.377], [0.103, 8.594, 12.636], [10.285, 2.679, 11.065], [9.727, 9.457, 11.564], [4.829, 7.623, 17.689], [1.202, 9.896, 5.769], [1.726, 8.403, 5.29], [6.73, 4.766, 10.569], [1.096, 9.805, 7.373], [4.09, 7.516, 8.453], [7.354, 10.024, 5.29], [7.813, 2.384, 12.135], [2.093, 3.389, 10.201], [0.668, 2.798, 9.692], [10.402, 6.494, 5.556], [4.29, 9.343, 24.543], [9.546, 9.338, 24.556], [5.436, 0.59, 24.977], [3.443, 9.425, 20.955], [1.937, 4.072, 21.252], [0.51, 2.338, 23.159], [10.266, 8.976, 15.338], [5.762, 5.842, 23.158], [5.432, 4.093, 24.973], [1.924, 7.473, 21.287], [4.286, 5.839, 24.543], [8.292, 2.338, 22.973], [2.487, 2.293, 16.875], [1.628, 0.59, 23.441], [7.182, 4.222, 21.274], [0.893, 7.572, 19.491], [1.942, 0.64, 21.228], [8.616, 5.867, 20.928], [0.513, 9.34, 23.16], [8.288, 5.841, 22.972], [4.473, 7.642, 20.904], [6.449, 0.881, 17.581], [4.526, 0.606, 21.177], [1.622, 7.588, 23.437], [5.945, 4.025, 19.602], [3.367, 2.378, 20.872], [7.194, 7.533, 21.285], [2.996, 0.594, 24.916], [0.867, 0.562, 19.444], [0.19, 7.584, 24.971], [3.319, 5.747, 20.892], [5.432, 7.59, 24.974], [7.206, 9.067, 16.129], [1.276, 1.639, 15.4], [8.25, 0.59, 24.934], [5.856, 7.671, 19.43], [4.287, 2.339, 24.545], [7.262, 9.253, 19.299], [3.035, 5.836, 22.954], [9.794, 0.42, 20.92], [1.624, 4.088, 23.438], [3.041, 9.351, 22.956], [5.464, 3.383, 13.691], [5.768, 9.343, 23.164], [6.028, 0.645, 19.598], [7.007, 5.16, 15.037], [2.993, 4.091, 24.912], [9.544, 2.335, 24.555], [0.507, 5.837, 23.155], [10.096, 9.212, 18.843], [8.247, 7.59, 24.929], [6.878, 4.09, 23.455], [0.189, 4.087, 24.973], [4.776, 5.721, 19.277], [3.04, 2.338, 22.955], [4.336, 1.989, 15.862], [2.993, 7.592, 24.906], [7.26, 0.568, 21.279], [8.598, 9.267, 20.82], [7.132, 2.476, 15.492], [9.542, 5.836, 24.554], [4.858, 2.321, 19.417], [8.246, 4.089, 24.929], [8.296, 9.348, 22.973], [8.797, 2.267, 20.879], [0.194, 0.587, 24.976], [2.083, 9.259, 19.5], [6.882, 0.591, 23.458], [8.945, 4.247, 17.591], [5.766, 2.34, 23.165], [6.877, 7.591, 23.456], [7.457, 5.954, 19.145], [3.347, 9.243, 17.502], [8.827, 7.192, 14.104], [0.734, 1.717, 13.592], [1.71, 0.267, 12.63], [3.663, 1.401, 11.608], [1.94, 3.277, 13.384], [4.486, 4.086, 21.157], [7.444, 2.359, 19.419], [4.337, 9.772, 15.928], [8.002, 2.418, 17.306], [7.058, 0.109, 13.99], [7.107, 7.183, 15.034], [5.939, 0.439, 15.653], [10.097, 2.185, 19.211], [9.791, 7.597, 20.936], [4.677, 9.593, 19.176], [1.121, 3.78, 17.276], [7.241, 5.095, 12.076], [3.536, 6.016, 17.411], [6.339, 3.885, 17.606], [2.12, 7.609, 17.489], [5.301, 3.878, 15.849], [2.128, 2.365, 19.23], [2.067, 5.762, 19.271], [3.38, 4.917, 11.901], [0.727, 4.874, 13.476], [8.221, 8.974, 11.873], [9.118, 0.76, 16.959], [3.674, 3.987, 17.276], [4.341, 3.172, 12.065], [9.043, 9.319, 16.883], [0.702, 3.993, 19.154], [9.702, 4.146, 20.809], [4.499, 5.789, 15.72], [7.564, 3.782, 13.571], [9.992, 6.044, 18.949]]}, "structure_after_r2SCAN": {"cell_angstrom": [10.5, 10.5, 30.0], "elements": "O O O Si O Si O Si O O O Si Si O Si O Si O O Si O O O Si Si O O O Si Si O Si O Si O Si O Si O Si O O Si O Si O O O O Si O O O O O O O O O O Si O Si O Si O O O O O Si O Hf Hf O Hf O O O O O O Hf O Hf Hf O Hf O Hf O O O O O Hf Hf Hf O O Hf O Hf O O O O Hf Hf O O O Hf O O O Hf O O Hf O O O Hf O O O O O O Hf O Hf O O O Hf O O Hf O O Hf O Zr O Zr O O O O O O Zr O Zr Zr O O O O O Zr O O Zr O O O Zr O O O Zr Zr Zr O O Zr O", "tags": "111010011010001111101001000000111001010101100100101101010011110010001110222112122122121111221112111212121121212122121122212221212111212212121221111111111111111111111111111111111111", "positions_angstrom": [[2.548, 5.961, 9.72], [1.147, 6.492, 14.131], [4.709, 0.181, 9.581], [3.048, 6.274, 8.254], [5.972, 5.962, 9.766], [3.704, 4.766, 5.789], [3.866, 1.414, 7.3], [5.216, 9.539, 10.603], [9.726, 0.34, 11.924], [5.513, 8.206, 5.174], [8.961, 6.682, 16.725], [8.765, 9.824, 6.107], [5.03, 0.634, 8.116], [2.208, 0.648, 5.351], [2.869, -0.043, 11.435], [6.218, 10.11, 11.704], [5.655, 7.226, 8.821], [6.524, 7.902, 13.35], [8.503, 1.394, 9.625], [8.962, 6.721, 6.298], [10.063, 3.403, 13.712], [8.94, 5.704, 7.578], [10.147, 10.12, 5.263], [2.128, 4.861, 10.753], [7.987, 1.631, 8.094], [7.657, 6.452, 5.328], [0.04, 3.918, 8.735], [5.44, 9.821, 7.225], [5.764, 9.775, 5.618], [8.961, 4.293, 8.375], [3.861, 9.148, 11.419], [7.187, 9.211, 12.639], [0.662, 1.4, 8.738], [3.611, 1.467, 5.699], [2.461, 5.691, 5.186], [9.231, 5.4, 17.631], [8.666, 0.412, 7.297], [9.047, 1.616, 11.114], [1.766, 6.825, 7.433], [0.925, 10.296, 8.938], [6.324, 6.992, 7.372], [8.006, 4.327, 9.66], [10.547, 7.666, 13.887], [6.371, 1.542, 8.166], [6.106, 6.777, 5.766], [2.634, -0.004, 17.393], [8.414, 3.063, 7.445], [5.112, 5.533, 5.363], [2.158, 10.323, 9.971], [1.471, 6.856, 5.824], [6.068, 8.482, 9.733], [10.324, 9.409, 9.82], [4.819, 0.511, 5.023], [0.693, 5.138, 11.456], [8.879, 8.308, 6.703], [5.533, 3.632, 10.707], [3.632, 4.993, 7.41], [3.628, 3.132, 5.377], [0.268, 8.395, 12.422], [10.426, 2.503, 11.002], [9.856, 9.272, 11.398], [5.305, 7.129, 17.351], [1.202, 9.896, 5.769], [1.726, 8.403, 5.29], [6.704, 4.745, 10.56], [1.096, 9.805, 7.373], [4.09, 7.516, 8.453], [7.354, 10.024, 5.29], [7.962, 2.233, 12.071], [2.169, 3.362, 10.062], [0.725, 2.753, 9.603], [10.402, 6.494, 5.556], [4.964, 8.902, 24.249], [10.221, 8.897, 24.262], [6.111, 0.149, 24.683], [4.049, 8.978, 20.652], [2.566, 3.623, 20.964], [1.184, 1.897, 22.865], [10.524, 8.718, 15.134], [6.436, 5.401, 22.864], [6.107, 3.652, 24.679], [2.574, 7.08, 21.015], [4.96, 5.399, 24.249], [8.967, 1.898, 22.678], [2.951, 1.931, 16.706], [2.302, 0.149, 23.147], [7.814, 3.766, 20.991], [1.466, 7.16, 19.221], [2.568, 0.21, 20.95], [9.211, 5.456, 20.612], [1.187, 8.899, 22.866], [8.962, 5.401, 22.678], [5.116, 7.227, 20.606], [6.88, 0.536, 17.276], [5.15, 0.144, 20.876], [2.296, 7.148, 23.143], [6.528, 3.604, 19.339], [3.996, 1.924, 20.585], [7.818, 7.117, 20.966], [3.67, 0.154, 24.622], [1.434, 0.133, 19.192], [0.864, 7.144, 24.677], [3.977, 5.355, 20.618], [6.106, 7.15, 24.68], [7.551, 8.722, 15.965], [1.505, 1.407, 15.417], [8.925, 0.15, 24.64], [6.417, 7.234, 19.053], [4.961, 1.899, 24.251], [7.888, 8.814, 18.927], [3.71, 5.396, 22.66], [10.399, 0.002, 20.661], [2.298, 3.647, 23.144], [3.715, 8.91, 22.662], [5.692, 3.226, 13.547], [6.442, 8.902, 22.87], [6.619, 0.213, 19.282], [7.267, 4.922, 14.979], [3.667, 3.65, 24.618], [10.218, 1.895, 24.261], [1.182, 5.396, 22.861], [10.645, 8.814, 18.638], [8.921, 7.15, 24.635], [7.552, 3.65, 23.16], [0.864, 3.646, 24.679], [5.379, 5.318, 19.028], [3.714, 1.897, 22.661], [4.693, 1.618, 15.608], [3.668, 7.151, 24.612], [7.881, 0.117, 20.96], [9.214, 8.842, 20.495], [7.498, 2.163, 15.183], [10.216, 5.395, 24.26], [5.465, 1.882, 19.168], [8.92, 3.648, 24.634], [8.97, 8.907, 22.679], [9.389, 1.855, 20.569], [0.868, 0.146, 24.682], [2.66, 8.838, 19.224], [7.556, 0.15, 23.164], [9.44, 3.912, 17.098], [6.441, 1.9, 22.871], [7.551, 7.15, 23.161], [8.028, 5.485, 18.848], [3.836, 8.812, 17.213], [9.093, 6.922, 13.88], [0.878, 1.521, 13.64], [1.815, 0.082, 12.648], [3.77, 1.293, 11.652], [2.229, 2.94, 13.365], [5.091, 3.655, 20.886], [8.041, 1.939, 19.106], [4.768, 9.384, 15.64], [8.463, 2.117, 16.957], [7.54, -0.248, 13.824], [7.409, 6.946, 14.847], [6.332, 0.102, 15.392], [10.736, 1.805, 18.992], [10.409, 7.16, 20.675], [5.267, 9.136, 18.853], [1.755, 3.578, 17.142], [7.348, 5.015, 12.032], [3.921, 5.551, 17.176], [6.852, 3.464, 17.366], [2.557, 7.197, 17.253], [5.672, 3.499, 15.661], [2.734, 1.915, 18.954], [2.648, 5.386, 19.079], [3.109, 4.836, 12.042], [1.116, 4.692, 13.31], [8.362, 8.712, 11.614], [9.517, 0.392, 16.847], [4.258, 3.542, 17.233], [4.3, 3.089, 12.16], [9.388, 8.953, 16.761], [1.36, 3.592, 19.043], [10.317, 3.746, 20.563], [4.595, 5.262, 15.397], [7.872, 3.673, 13.416], [10.542, 5.609, 18.657]]}, "run_times": ["melt and quench of 2 cells with the learned potential PET-MAD, 64 runs (180 atoms): 3,702 to 5,894 s each on 4 vCPUs (AMD EPYC, Intel Xeon).", "r²SCAN relaxation, 128 runs (180 atoms): 91 to 1,520 s each on 16 vCPUs (AMD EPYC, Intel Xeon).", "HSE06 single point, 4 runs (180 atoms): 464 to 622 s each on 16 vCPUs (AMD EPYC)."]}